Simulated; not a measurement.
{"formula": "IrSbSe", "space_group": "P2_13", "property": "doping limits", "method": {"name": "r²SCAN supercells of the charged native defects, at one k-point, corrected for their size, and set against HSE06's band edges", "program": "VASP 6.6.1, with our DFT code for the band edges and the permittivity, and pydefect 0.10.1 for the correction", "known_error": "Where two crystals' limits differed by 0.75 eV or more, the one with the lower value had reached the higher measured carrier density in 26 of 26 p-type pairs, mostly against three oxides, and 36 of 47 n-type ones, and in wide gaps the limits can be too hopeful by 0.7 eV or more."}, "notes": ["A limit is the Fermi level at which the first of these native defects costs nothing, and says nothing of whether a dopant dissolves or is shallow.", "The remaining notes are on the crystal's structure and ground state.", "The gap in r²SCAN is typically 20 to 30% too narrow, by our tests."], "caution": "Some of these results are doubtful; see the notes after them.", "structure": {"cell": {"a": 6.229}, "sites": [["Ir", "4a", 0.254, 0.254, 0.254], ["Sb", "4a", 0.626, 0.626, 0.626], ["Se", "4a", 0.8703, 0.8703, 0.8703]], "relaxed_in": "r²SCAN", "starting_structure": "a calculated one from the Materials Project"}, "values": {"host_band_gap_eV": 1.91, "p_type_limit_above_valence_band_eV": -0.14, "n_type_limit_below_conduction_band_eV": -0.27, "growth_for_these_limits": "the best for each doping"}, "ground_state": {"method": "r²SCAN", "program": "our DFT code", "energy_above_hull_meV_per_atom": 0, "magnetic_order": "none"}, "notes_on_the_results": {"notes": ["The limits are from vacancies of Ir, Sb and Se; interstitial Ir, Sb and Se; the antisites Ir on Sb, Ir on Se, Sb on Ir, Sb on Se, Se on Ir and Se on Sb. Net charges are in brackets, with any spin. The elements' usual charges are no guide here, so each is taken with its electrons paired at growing charges of both signs, up to one that is too great for it, and beyond 4 only as far as its ions' full charges lead. Unpaired electrons are tried where one of those states has a level for them. A listed state needn't be the defect's stable one anywhere in the gap, and at a high charge may include carriers that the host traps beside it. A defect that rebuilds its bonds in a way that wasn't calculated may cost less, which would make a limit too hopeful. The supercell has 48 atoms, and its images lie 10.8 Å apart. There, at one mean-value k-point, away from Γ, VASP relaxed 180 defect structures with PBEsol, and then, with r²SCAN, each defect's best at each charge that it held. A relaxation stops, often at its first step in the second functional, once it is predicted to gain under 4 meV more in the first or 8 meV in the second, and that gain is counted. One that runs out of steps may have up to 50 meV left. The size correction (after Kumagai and Oba) uses a static permittivity of 20.", "Aligned by the mean electrostatic potential, HSE06's valence-band top lies 0.27 eV below r²SCAN's, and its conduction-band bottom 0.17 eV above r²SCAN's, whose gap is 1.47 eV with the supercell's settings. These values leave out spin–orbit coupling, which narrows the ground state's gap by 0.07 eV. The chemical potentials are bounded by the crystal's competing phases, calculated in our DFT code with r²SCAN at 0 K. Any lower form of its own formula is ignored.", "p-type limit: −0.14 eV, counted from the valence-band top into the gap, and so inside the band. Only with the Fermi level there would Se on Sb (+) cost nothing. By HSE06's edges that is too near the edge to tell whether p-type doping is hindered. This is in the growth that favours p-type doping most, with chemical potentials, counted from the elements at 0 K, of 0.00 eV for Ir, −0.65 eV for Sb and −0.98 eV for Se, in equilibrium with elemental Ir and solid IrSb₂ from the Materials Project.", "In that growth, with the Fermi level at the valence-band top, the formation energies, in the order in which the donors would pin it, are 0.14 eV for Se on Sb (+), 2.69 eV for Ir on Se (5+), 2.53 eV for Ir on Se (4+, spin 1/2), 3.16 eV for Sb on Ir (5+, spin 1/2), 1.91 eV for Ir on Se (3+), 2.61 eV for Sb on Ir (4+), 2.13 eV for Ir on Sb (3+, spin 1/2), 2.89 eV for the Ir vacancy (4+, spin 1/2), 2.95 eV for Ir on Sb (4+), 2.22 eV for Sb on Ir (3+, spin 1/2), 3.11 eV for Se on Ir (4+, spin 1/2), 3.20 eV for interstitial Ir (4+, spin 1/2), 2.41 eV for the Ir vacancy (3+), 4.29 eV for interstitial Sb (5+), 1.79 eV for Ir on Se (2+, spin 1/2), 2.78 eV for Se on Ir (3+), 1.97 eV for Ir on Sb (2+, spin 1), 2.00 eV for Sb on Ir (2+), 3.08 eV for interstitial Ir (3+), 3.11 eV for the Sb vacancy (3+), 4.43 eV for interstitial Sb (4+, spin 1/2), 4.69 eV for interstitial Se (4+), 2.61 eV for Se on Ir (2+, spin 1/2), 2.84 eV for the Ir vacancy (2+, spin 1/2), 3.13 eV for the Sb vacancy (2+, spin 1/2), 4.77 eV for interstitial Sb (3+), 3.32 eV for interstitial Ir (2+, spin 1/2), 5.09 eV for interstitial Se (3+, spin 1/2), 1.82 eV for Ir on Se (+, spin 1), 2.11 eV for Ir on Sb (+, spin 1/2), 4.84 eV for interstitial Se (2+), 2.60 eV for Se on Ir (+), 5.60 eV for interstitial Sb (2+, spin 1/2), 2.82 eV for the Ir vacancy (+), 2.87 eV for Sb on Ir (+, spin 1/2), 3.30 eV for the Sb vacancy (+), 3.88 eV for interstitial Ir (+), 6.18 eV for interstitial Se (+, spin 1/2) and 6.43 eV for interstitial Sb (+). Where a defect costs more at a greater charge, by these energies it never takes that charge with the Fermi level in the gap. Se on Sb (+) has 3 Ir at 2.53 Å and 1 Se at 2.59 Å, where Sb had 3 Ir at 2.61 Å and 1 Se at 2.64 Å.", "n-type limit: −0.27 eV, counted from the conduction-band bottom into the gap, and so inside the band. Only with the Fermi level there would the Ir vacancy (3−), Sb on Se (−) and Se on Sb (2−, spin 1/2) cost nothing. By HSE06's edges that is too near the edge to tell whether n-type doping is hindered. This is in the growth that favours n-type doping most, with chemical potentials, counted from the elements at 0 K, of −0.32 eV for Ir, −0.82 eV for Sb and −0.49 eV for Se.", "In that growth, with the Fermi level at the conduction-band bottom, the formation energies, in the order in which the acceptors would pin it, are 0.80 eV for the Ir vacancy (3−), 0.27 eV for Sb on Se (−), 0.53 eV for Se on Sb (2−, spin 1/2), 0.86 eV for Se on Sb (3−), 0.35 eV for Se on Sb (−), 1.36 eV for the Ir vacancy (2−, spin 1/2), 3.68 eV for the Sb vacancy (5−), 3.25 eV for the Sb vacancy (4−, spin 1/2), 2.62 eV for the Sb vacancy (3−, spin 1), 3.59 eV for Ir on Sb (4−), 2.34 eV for the Sb vacancy (2−, spin 1/2), 2.74 eV for Ir on Sb (2−, spin 1), 2.86 eV for the Se vacancy (2−), 1.93 eV for Ir on Se (−), 2.11 eV for the Ir vacancy (−, spin 1), 4.29 eV for interstitial Ir (2−, spin 1/2), 2.39 eV for Ir on Sb (−, spin 1/2), 2.96 eV for the Se vacancy (−, spin 1/2), 2.99 eV for the Sb vacancy (−), 4.20 eV for interstitial Ir (−) and 6.51 eV for interstitial Sb (−). Where a defect costs more at a greater charge, by these energies it never takes that charge with the Fermi level in the gap. Around the Ir vacancy (3−), its 3 nearest Se (at first 2.57 Å away) move by under 0.05 Å on average, and its 3 nearest Sb (at first 2.61 Å away) move about 0.1 Å inwards.", "The Se vacancy (2+), the Se vacancy (+), Sb on Se (+), Se on Sb (3+) and Se on Sb (2+) are left out, since each doesn't hold that charge here, and takes electrons from the valence band or from distant atoms. The Se vacancy (4−), the Se vacancy (3−), interstitial Ir (3−), interstitial Sb (3−), interstitial Sb (2−), interstitial Se (2−), interstitial Se (−), Ir on Sb (3−), Ir on Se (3−), Ir on Se (2−), Sb on Ir (2−), Sb on Ir (−), Sb on Se (3−), Sb on Se (2−), Se on Ir (−), Se on Sb (5−) and Se on Sb (4−) are left out, since each doesn't hold that charge here, and gives electrons to the conduction band or to distant atoms. Whether a defect holds a charge was tested only in PBEsol or r²SCAN, so a state that is left out might be held with the Fermi level between r²SCAN's band edge and HSE06's. Both limits lie beyond r²SCAN's own band edges, so such a state could pin the Fermi level sooner. A hole or an electron in a wide orbital that is made of a band's own states is taken to move with that band's edge from r²SCAN to HSE06. The formation energies above include that change, which is 0.27 eV for the Ir vacancy (2+, spin 1/2), 0.27 eV for the Ir vacancy (4+, spin 1/2), 0.27 eV for interstitial Se (3+, spin 1/2), 0.17 eV for interstitial Se (+, spin 1/2), 0.53 eV for Ir on Sb (4+), 0.53 eV for Sb on Ir (4+), 0.27 eV for Sb on Ir (3+, spin 1/2), 0.80 eV for Sb on Ir (5+, spin 1/2), 0.53 eV for Se on Ir (3+), 0.27 eV for Se on Ir (2+, spin 1/2), 0.80 eV for Se on Ir (4+, spin 1/2), 0.34 eV for the Sb vacancy (3−, spin 1), 0.69 eV for the Sb vacancy (5−), 0.69 eV for the Sb vacancy (4−, spin 1/2), 0.34 eV for the Se vacancy (2−), 0.17 eV for the Se vacancy (−, spin 1/2), 0.17 eV for interstitial Ir (2−, spin 1/2), 0.34 eV for Ir on Sb (2−, spin 1), 0.69 eV for Ir on Sb (4−), 0.34 eV for Se on Sb (3−) and 0.17 eV for Se on Sb (2−, spin 1/2).", "Another form of this crystal is 2 meV per atom lower, so this one may be unstable to a distortion that this supercell can't hold."]}, "run_times": {"this_property": ["Our DFT code, r²SCAN single point (12 atoms, 54 k-points): 10 s on 4 vCPUs (AMD EPYC).", "Our DFT code, HSE06 single point with band energies (12 atoms, 54 k-points, bands at 4 k-points): 95 s on 16 vCPUs (AMD EPYC).", "Our DFT code, r²SCAN single point with band energies (12 atoms, 5×5×5 k-mesh, bands at 4 k-points): 13 s on 4 vCPUs (AMD EPYC).", "Our DFT code, r²SCAN DFPT Γ-point phonons, permittivity and Born charges with their ground state (12 atoms, 54 k-points, further k-points of its own for the field's response): 41 s on 16 vCPUs (AMD EPYC).", "pydefect, finite-size charge corrections, 258 runs: 2 to 3 s each on 4 vCPUs, summing to 9.3 min.", "Its runs, timed or not, include those on the perfect crystal, and any on an element, but not those behind its hull of competing phases."]}}